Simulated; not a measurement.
{"formula": "TiTaAl", "space_group": "Pnma", "property": "optical response and colour of a metal", "method": {"name": "r²SCAN", "program": "dft", "known_error": "In our tests on 21 metals, its reflectance near 633 nm missed the measured one by 4 percentage points in the median, but by 19 to 28 in copper, TiN and AuAl₂, and in an earlier test by 38 in VN."}, "notes": ["The spectrum is that of independent particles, without local fields or spin–orbit coupling. The free electrons' damping isn't calculated, but taken as 0.1 eV. The transitions between bands are smeared by 0.1 eV, and their lifetimes, which would smooth peaks and dips, are left out.", "A reflectance is a flat surface's at normal incidence, and the colour is that of its mirror reflection in daylight. They and ε are means over polarisations. The film is free-standing and has that mean ε, and the sunlight is AM1.5G. The sphere is far smaller than the wavelength, and a value for a range is a mean over photon energy.", "The lowest plasmon is taken as the first energy at which ε₁ rises through zero with an ε₂ under 2, or under 5 if that zero is sharp. The strongest peak of energy loss can lie far higher. Over 8 eV ε₁ often grazes zero, so the plasmon can be many eV wide, and another zero could have counted. Its energy hasn't been tested against measurement."], "caution": "The crystal's structure or ground state is in some doubt; see the notes after the results.", "values": {"unscreened_plasma_energy_of_free_electrons_eV": 2.18, "least_unscreened_plasma_energy_over_polarisations_eV": 1.87, "polarisation_of_plasmon_and_onset": "along b", "lowest_plasmon_eV": 18.56, "interband_onset_eV": null, "reflectance_percent": {"450 nm": 52, "550 nm": 56, "633 nm": 55, "650 nm": 55}, "permittivity_at_633_nm": {"ε1": 5.1, "ε2": 25}, "interband_ε2": {"0.5 eV": 50, "0.75 eV": 48, "1 eV": 41, "1.25 eV": 35, "1.5 eV": 28, "2 eV": 25, "3 eV": 20, "5 eV": 8.3}, "colour_CIELAB": {"L*": 79, "a*": -1, "b*": 3, "C*": 3}, "sunlight_absorbed_by_an_opaque_piece_percent": 43, "daylight_through_a_10_nm_film_percent": 18, "width_of_hyperbolic_range_eV": 0.0, "absorption_of_a_small_sphere_in_water_um2_per_um3": {"400 to 700 nm": 12, "700 to 1350 nm": 4.1}, "mean_interband_ε2_from_800_to_2500_nm": 39}, "structure": {"cell": {"a": 5.335, "b": 4.487, "c": 8.423}, "sites": [["Ti", "4c", 0.1129, 0.25, 0.1882], ["Ta", "4c", 0.1538, 0.25, 0.5243], ["Al", "4c", 0.1789, 0.25, 0.8513]], "relaxed_in": "r²SCAN", "starting_structure": "a calculated one from the Open Quantum Materials Database"}, "ground_state": {"method": "r²SCAN", "program": "dft", "energy_above_hull_meV_per_atom": 64, "magnetic_order": "none"}, "notes_on_the_results": {"notes": ["The free electrons' plasma energy is 2.18 eV (2.1 along a, 2.5 along b and 1.9 along c). The plasmon is given for light polarised along b, where the crystal conducts best. That polarisation's ε₁ first rises through zero at 0.55 eV, but with an ε₂ of 41 that is too damped to count as a plasmon. The lowest zero that is sharp, or has little loss, is the plasmon at 18.56 eV.", "For light polarised along b, the ε₂ of the transitions between bands is already over 1 at 0.3 eV, the lowest energy that is looked at, so no onset is given. A clear window, in which it stays under 1 just above the plasmon, is looked for only where the plasmon lies under 5 eV.", "At 633 nm, depending on the polarisation, it reflects 56% along a, 55% along b and 53% along c, a contrast of 2 points by the unrounded values.", "The absorption of a small sphere of it in water has no strong, clear peak between 0.5 and 5 eV, but rises to 64 μm² per μm³ by 5 eV. The sphere's plasmon needs ε₁ near −3.5 and a small ε₂.", "From 6.53 eV to 7.16 eV, ε₁ is negative for one polarisation and positive for another, and that is the widest of several such stretches. But to count as hyperbolic it has to be larger in size than ε₂ in both, and no such range is 0.05 eV wide. Within that stretch it comes nearest at 6.88 eV, where ε is 1.3 + 6.1i along a, −1.2 + 4.8i along b and −1.3 + 4.8i along c.", "The remaining notes are on the crystal's structure and ground state.", "The crystal lies 64 meV per atom above another structure of this formula, one built by analogy with a form of TiTaGa, in space group P6_3/mmc."]}, "run_times": {"this_property": ["r²SCAN single point with independent-particle optics (12 atoms, 320 k-points, 160-point k-mesh for the optics, 159 bands, k·p interpolation between the k-points): 3.8 min on 4 vCPUs (Intel Xeon)."]}}